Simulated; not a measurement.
{"material": "amorphous Ti₀.₆Al₀.₄O₁.₈ on monolayer MoS₂", "family": "amorphous insulators on monolayer channels", "design": {"channel": "MoS2", "host": "Ti", "guest": "Al", "share": 0.4, "nitrogen": 0}, "what": "one cell of amorphous Ti₀.₆Al₀.₄O₁.₈", "formula": "Al16Ti24O72", "method": "Quenched from the melt with the learned potential PET-MAD, which also gave the vibrations, and relaxed with its cell in r²SCAN (our DFT code). The gap with vibrations is from one snapshot, so its difference from the gap at rest is noisy. A gap is at Γ. It passes over one filled level for every 20 anions, and up to as many empty ones that are spread over fewer than ten atoms. The optical permittivity is from r²SCAN in VASP.", "check_against_measurements": {"summary": "This method failed its check, against 20 barriers for holes by photoemission on MoS₂ and WS₂ of one or more layers. A change of insulator was 1.31 eV off (root mean square), where 0.5 was allowed and predicting no change gives 1.28. The values were 1.0 eV off, and the worst, one each of TiO₂ and ZnO, 2.5 eV. Three changes of channel on silica were 0.95 eV off, against 0.57. Six conduction edges by internal photoemission were from 0.4 eV too low to 1.4 eV too high. These figures are from before hydrogen was tethered to the anions in the melt. The channel's gap, which the barrier for electrons subtracts, is unchecked, as are the density, the permittivity and the bonds.", "properties": {}}, "caveats": ["By our own rule, a cell is partly crystallised if its cations' strongest Bragg peak is over half a perfect crystal's. Glassy ones have 0.15 to 0.4 of it, and some lie between.", "The hybrid's gaps of these glasses can miss those of real films by about 2 eV either way. Silica's is 9.9 eV against a measured 8.9 (Afanas'ev and Stesmans, 2000)."], "quench_ps": 13.8, "partly_crystallised": false, "density_g_cm3": 3.011, "optical_permittivity_zz": 3.626, "gap_ev": {"r2scan": 3.417, "hse06": 4.922, "dielectric_dependent_pbe0": 5.929, "dielectric_dependent_pbe0_with_vibrations": 5.394}, "cations": {"Al": {"anions_around": 4.438, "median_bond_angstrom": 1.786}, "Ti": {"anions_around": 4.917, "median_bond_angstrom": 1.878}}, "largest_force_left_ev_angstrom": 0.048, "structure_from_learned_potential": {"lattice_angstrom": [[11.49, 0.0, 0.0], [0.0, 11.49, 0.0], [0.0, 0.0, 11.49]], "sites_fractional": [["O", 0.0453, 0.4853, 0.6064], ["Al", 0.2476, 0.6823, 0.7851], ["Al", 0.4991, 0.6047, 0.8887], ["Al", 0.5178, 0.411, 0.2736], ["Ti", 0.0446, 0.1958, 0.9056], ["O", 0.9364, 0.528, 0.8502], ["O", 0.9464, 0.8722, 0.6001], ["O", 0.2828, 0.0924, 0.7506], ["Ti", 0.5834, 0.6974, 0.1789], ["O", 0.0547, 0.6804, 0.7456], ["O", 0.24, 0.6827, 0.3949], ["Ti", 0.3212, 0.7702, 0.509], ["Al", 0.6952, 0.4686, 0.4738], ["O", 0.3454, 0.3338, 0.7992], ["O", 0.8612, 0.6853, 0.9976], ["O", 0.4564, 0.3336, 0.3996], ["O", 0.601, 0.6832, 0.336], ["O", 0.2437, 0.2716, 0.2692], ["O", 0.1822, 0.8853, 0.269], ["Al", 0.3945, 0.1972, 0.7506], ["Ti", 0.285, 0.3882, 0.363], ["Ti", 0.9058, 0.6899, 0.8301], ["Al", 0.326, 0.53, 0.1166], ["Al", 0.4541, 0.9555, 0.1663], ["O", 0.1461, 0.4798, 0.3579], ["O", 0.1049, 0.0705, 0.5449], ["Ti", 0.875, 0.6806, 0.157], ["O", 0.5576, 0.5302, 0.1625], ["O", 0.7208, 0.9129, 0.4916], ["Al", 0.8178, 0.4216, 0.29], ["O", 0.7533, 0.3337, 0.7718], ["Ti", 0.0588, 0.5027, 0.7627], ["O", 0.963, 0.9174, 0.3732], ["O", 0.3535, 0.8729, 0.6524], ["O", 0.9608, 0.8406, 0.8764], ["O", 0.8525, 0.0967, 0.5734], ["Ti", 0.7239, 0.0246, 0.0809], ["O", 0.1064, 0.3407, 0.8494], ["Ti", 0.7486, 0.2815, 0.9269], ["O", 0.2261, 0.4219, 0.0696], ["Ti", 0.6093, 0.376, 0.7392], ["O", 0.5843, 0.1245, 0.4766], ["Ti", 0.1739, 0.7293, 0.2498], ["Ti", 0.5662, 0.7242, 0.4845], ["O", 0.589, 0.6754, 0.9901], ["O", 0.6644, 0.4165, 0.3323], ["O", 0.3433, 0.0714, 0.5234], ["O", 0.4007, 0.0294, 0.2887], ["Ti", 0.3095, 0.0785, 0.9364], ["Ti", 0.901, 0.6067, 0.5188], ["O", 0.4336, 0.6537, 0.5164], ["O", 0.7251, 0.3823, 0.0436], ["O", 0.2782, 0.2242, 0.9934], ["O", 0.0699, 0.221, 0.0856], ["O", 0.8422, 0.54, 0.2009], ["Ti", 0.1662, 0.5474, 0.4974], ["O", 0.4993, 0.2551, 0.6612], ["O", 0.7291, 0.7687, 0.1456], ["O", 0.7439, 0.7269, 0.8226], ["O", 0.7065, 0.9163, 0.9627], ["O", 0.5981, 0.0122, 0.1635], ["O", 0.9001, 0.235, 0.9429], ["O", 0.262, 0.6641, 0.1393], ["O", 0.8418, 0.6344, 0.6654], ["O", 0.2128, 0.7926, 0.887], ["O", 0.1241, 0.9185, 0.7098], ["O", 0.0658, 0.1109, 0.3034], ["Al", 0.8631, 0.8554, 0.4683], ["Ti", 0.1039, 0.8985, 0.8702], ["Ti", 0.5656, 0.4099, 0.0456], ["O", 0.3715, 0.4777, 0.2568], ["O", 0.2284, 0.6879, 0.6272], ["O", 0.8465, 0.4717, 0.4395], ["O", 0.4041, 0.6846, 0.8004], ["O", 0.3658, 0.9946, 0.0478], ["O", 0.8864, 0.2929, 0.2583], ["Al", 0.2082, 0.2772, 0.1235], ["Ti", 0.706, 0.0483, 0.5655], ["Ti", 0.4521, 0.0207, 0.4303], ["Ti", 0.2547, 0.3945, 0.9016], ["O", 0.4745, 0.8039, 0.1722], ["O", 0.0011, 0.1151, 0.7765], ["O", 0.1418, 0.0426, 0.9395], ["O", 0.5097, 0.8949, 0.8505], ["O", 0.6547, 0.0374, 0.7155], ["O", 0.6454, 0.3625, 0.5658], ["O", 0.4165, 0.5056, 0.9809], ["O", 0.6844, 0.135, 0.9667], ["O", 0.021, 0.7112, 0.2053], ["O", 0.86, 0.0629, 0.1514], ["Al", 0.5344, 0.2693, 0.5129], ["Al", 0.0868, 0.7857, 0.613], ["Al", 0.7179, 0.7596, 0.9737], ["Ti", 0.1032, 0.9754, 0.3788], ["O", 0.1867, 0.8791, 0.507], ["O", 0.041, 0.6795, 0.5037], ["O", 0.5146, 0.3139, 0.1492], ["O", 0.4644, 0.1198, 0.8671], ["O", 0.6602, 0.5951, 0.547], ["O", 0.5725, 0.3359, 0.8911], ["Al", 0.247, 0.9946, 0.6256], ["Al", 0.4655, 0.8122, 0.7334], ["O", 0.2774, 0.4421, 0.5223], ["O", 0.8323, 0.713, 0.4284], ["Al", 0.6854, 0.6534, 0.6955], ["Ti", 0.5967, 0.0188, 0.8594], ["Ti", 0.965, 0.1722, 0.2022], ["Ti", 0.9893, 0.0342, 0.6389], ["O", 0.2112, 0.5372, 0.8306], ["O", 0.5887, 0.7694, 0.6529], ["O", 0.5948, 0.5401, 0.7743], ["O", 0.4612, 0.8595, 0.4515]]}, "structure_after_r2scan": {"lattice_angstrom": [[11.506, 0.066, -0.289], [0.066, 11.295, -0.32], [-0.289, -0.32, 11.611]], "sites_fractional": [["O", 0.0657, 0.4558, 0.6251], ["Al", 0.244, 0.6825, 0.7852], ["Al", 0.5063, 0.5998, 0.8678], ["Al", 0.5034, 0.3723, 0.2819], ["Ti", 0.0477, 0.2095, 0.9145], ["O", 0.936, 0.5336, 0.8467], ["O", 0.9413, 0.8656, 0.5953], ["O", 0.2885, 0.0871, 0.7467], ["Ti", 0.5786, 0.7052, 0.1666], ["O", 0.0611, 0.6831, 0.7486], ["O", 0.2233, 0.6744, 0.3955], ["Ti", 0.3118, 0.7576, 0.5088], ["Al", 0.6897, 0.4577, 0.4664], ["O", 0.3265, 0.3293, 0.7821], ["O", 0.8648, 0.6903, 0.9984], ["O", 0.4577, 0.2994, 0.4021], ["O", 0.5901, 0.6892, 0.3241], ["O", 0.2621, 0.2648, 0.26], ["O", 0.1769, 0.8991, 0.2881], ["Al", 0.3956, 0.197, 0.7446], ["Ti", 0.2846, 0.3758, 0.3758], ["Ti", 0.9095, 0.6953, 0.8276], ["Al", 0.3447, 0.5431, 0.162], ["Al", 0.4773, 0.9819, 0.1629], ["O", 0.1423, 0.4516, 0.3765], ["O", 0.0921, 0.0731, 0.5566], ["Ti", 0.872, 0.6805, 0.1566], ["O", 0.5, 0.5508, 0.1386], ["O", 0.7082, 0.8899, 0.4924], ["Al", 0.8028, 0.4195, 0.2748], ["O", 0.7627, 0.3261, 0.7783], ["Ti", 0.0646, 0.4909, 0.7778], ["O", 0.9483, 0.9348, 0.3766], ["O", 0.3494, 0.8699, 0.647], ["O", 0.964, 0.8473, 0.8825], ["O", 0.8379, 0.0821, 0.5801], ["Ti", 0.7393, 0.0352, 0.0813], ["O", 0.1065, 0.3485, 0.8637], ["Ti", 0.7509, 0.2923, 0.9363], ["O", 0.2605, 0.435, 0.0798], ["Ti", 0.6209, 0.3721, 0.7374], ["O", 0.5732, 0.1023, 0.4916], ["Ti", 0.1693, 0.7403, 0.2597], ["Ti", 0.5594, 0.7253, 0.4734], ["O", 0.5954, 0.6672, 0.9799], ["O", 0.6501, 0.4119, 0.3201], ["O", 0.3172, 0.0655, 0.5134], ["O", 0.4124, 0.0409, 0.285], ["Ti", 0.319, 0.0848, 0.9279], ["Ti", 0.8824, 0.6108, 0.5049], ["O", 0.4328, 0.647, 0.5048], ["O", 0.7096, 0.3946, 0.0583], ["O", 0.2885, 0.2375, 0.9831], ["O", 0.0864, 0.2312, 0.088], ["O", 0.8328, 0.5416, 0.1993], ["Ti", 0.162, 0.5236, 0.5216], ["O", 0.5043, 0.2529, 0.6649], ["O", 0.7278, 0.7685, 0.1441], ["O", 0.7455, 0.7304, 0.8206], ["O", 0.7028, 0.918, 0.9698], ["O", 0.6213, 0.038, 0.1713], ["O", 0.9045, 0.2551, 0.9574], ["O", 0.2712, 0.6764, 0.1631], ["O", 0.8432, 0.6438, 0.6584], ["O", 0.2244, 0.804, 0.8865], ["O", 0.1185, 0.9189, 0.7123], ["O", 0.0647, 0.1268, 0.3157], ["Al", 0.8569, 0.8595, 0.4612], ["Ti", 0.1074, 0.9043, 0.8709], ["Ti", 0.5509, 0.4152, 0.04], ["O", 0.3796, 0.4734, 0.2938], ["O", 0.2268, 0.6768, 0.6255], ["O", 0.8377, 0.464, 0.4287], ["O", 0.4037, 0.6824, 0.79], ["O", 0.3898, 0.0189, 0.0429], ["O", 0.8772, 0.2906, 0.2405], ["Al", 0.2287, 0.2882, 0.1175], ["Ti", 0.6952, 0.0263, 0.5771], ["Ti", 0.4332, 0.0147, 0.43], ["Ti", 0.2826, 0.4058, 0.9055], ["O", 0.4881, 0.8269, 0.1571], ["O", 0.9941, 0.1169, 0.7861], ["O", 0.1535, 0.0526, 0.9374], ["O", 0.503, 0.8972, 0.8504], ["O", 0.6545, 0.0243, 0.7262], ["O", 0.6493, 0.3557, 0.5612], ["O", 0.4282, 0.4898, 0.9341], ["O", 0.6953, 0.1428, 0.9691], ["O", 0.0187, 0.7125, 0.2101], ["O", 0.8891, 0.0581, 0.1346], ["Al", 0.5377, 0.2547, 0.5205], ["Al", 0.0798, 0.7777, 0.6132], ["Al", 0.7204, 0.7579, 0.9723], ["Ti", 0.091, 0.9896, 0.3925], ["O", 0.1712, 0.8704, 0.5134], ["O", 0.0326, 0.6537, 0.5134], ["O", 0.4984, 0.3162, 0.1368], ["O", 0.4713, 0.1308, 0.8635], ["O", 0.6683, 0.5981, 0.5308], ["O", 0.5824, 0.3402, 0.885], ["Al", 0.238, 0.9889, 0.6241], ["Al", 0.4618, 0.8095, 0.7296], ["O", 0.2906, 0.4325, 0.5346], ["O", 0.8368, 0.7152, 0.4038], ["Al", 0.6884, 0.6577, 0.6864], ["Ti", 0.5948, 0.0196, 0.8651], ["Ti", 0.9797, 0.1802, 0.1965], ["Ti", 0.9826, 0.0318, 0.6481], ["O", 0.2134, 0.5429, 0.8412], ["O", 0.5825, 0.7687, 0.6483], ["O", 0.6043, 0.5402, 0.7567], ["O", 0.443, 0.8531, 0.4448]]}, "run_times": ["r²SCAN and HSE06 on the channel in our DFT code, 2 runs (3 to 12 atoms): 8 to 30 s each on 16 vCPUs (AMD EPYC, Intel Xeon).", "melt, quench and vibrations of the glass with PET-MAD, 6 runs (112 atoms): 2,667 to 2,996 s each on 4 vCPUs (AMD EPYC).", "r²SCAN relaxation of the glass in our DFT code, 6 runs (112 atoms): 187 to 575 s each on 16 vCPUs (AMD EPYC, Intel Xeon).", "levels of the glass in our DFT code, once with HSE06 and twice with dielectric-dependent PBE0, 6 runs (112 atoms): 313 to 1,207 s each on 16 vCPUs (AMD EPYC, Intel Xeon).", "melt and quench of the film with PET-MAD, 16 runs (138 atoms): 1,746 to 2,521 s each on 4 vCPUs (AMD EPYC).", "relaxation of the sheet on the film with PET-MAD and D3, 16 runs (174 atoms): 382 to 803 s each on 4 vCPUs (AMD EPYC).", "r²SCAN+rVV10 relaxation of the stack in our DFT code, 16 runs (174 atoms): 87 to 188 s each on 16 vCPUs (AMD EPYC, Intel Xeon)."]}